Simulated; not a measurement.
{"material": "amorphous Si₁O₀.₈N₀.₈ on InP", "family": "amorphous insulators on silicon, germanium and other cubic channels", "design": {"channel": "InP", "host": "Si", "guest": null, "share": 0.3, "nitrogen": 0.5}, "what": "one periodic stack of amorphous Si₁O₀.₈N₀.₈ and InP(001), with two interfaces", "formula": "In48N58O59P40Si67", "method": "A stack is periodic, with two abrupt interfaces on InP(001), and has no native oxide, interlayer, hydrogen or fixed charge. Both of the channel's faces end in In. The insulator has just enough extra anions to take the electrons of the faces' cut bonds. The insulator was melted and quenched between the faces by the learned potential PET-MAD, with every mass set to 25 u, under restraints that keep the channel whole, its back bonds free of anions, the anions apart and the film unpolarised. Then r²SCAN relaxed it for up to about eight steps at one k-point, with the channel's inner planes held, and lined up the two sides by the potentials at their atoms. The insulator's edges are medians over 5 cells of the glass alone, which PET-MAD quenched and r²SCAN relaxed. They are from PBE0 with 1/ε∞ of exact exchange, in one snapshot of PET-MAD's zero-point and 300 K vibrations. The channel's edges are HSE06's at r²SCAN's lattice, with the valence edge raised as spin–orbit coupling raises r²SCAN's. The code is our DFT code, but for the channel's lattice and spin–orbit shift and the glass's ε∞, which are VASP's.", "check_against_measurements": {"summary": "This method failed its check, against internal photoemission from one group on 12 channels and photoemission from seven groups on silicon. Between channels, a change in the insulator's conduction edge over the channel's valence edge was 0.68 eV off (root mean square), where 0.5 was allowed and predicting no change gives 0.70. A change of insulator was 0.69 eV off for electrons, against 0.64, and 0.87 for holes, against 0.92. Without silica, both were about twice as far off as predicting no change. Against internal photoemission, the conduction edges of insulators other than silica lay 0.5 eV too low on silicon, on average, and 0.5 eV too high on germanium. Barriers for holes were 0.7 eV too high on average, and Al₂O₃'s and HfO₂'s on silicon 0.9 to 2.3 eV too high. Nine of the alloy channels weren't compared, SiGe among them. The channel's gap, which the barrier for electrons subtracts, is unchecked, as are the density, the permittivity and the bonds.", "properties": {}}, "caveats": ["The potential feels no long-range field, and it sets where the ions near the interface end up, and so the interface's dipole. Melting eight pairs again in r²SCAN moved their mean barriers by up to 0.7 eV, and the standard errors leave that out.", "A stack has a gap if r²SCAN gives it over 0.3 eV at its one k-point. The others are averaged in, and the mean is unsound if they are the majority.", "By our own rule, a cell is partly crystallised if its cations' strongest Bragg peak is over half a perfect crystal's. Glassy ones have 0.15 to 0.4 of it, and some lie between.", "The hybrid's gaps of these glasses can miss those of real films by about 2 eV either way. Silica's is 9.9 eV against a measured 8.9 (Afanas'ev and Stesmans, 2000)."], "this_stack": {"electron_barrier_ev": null, "hole_barrier_ev": null, "r2scan_gap_at_one_k_point_ev": 0.055}, "mean_of_all_stacks": {"electron_barrier_ev": null, "hole_barrier_ev": null, "percent_with_a_gap": 20.0}, "partly_crystallised": false, "strongest_bragg_peak_of_the_cations": 0.144, "mean_atom_of_the_channel_faces": {"bonds_to_insulator_anions": 1.75, "bonds_to_insulator_cations": 0.25, "bonds_along_the_face": 0.0, "share_with_under_four_bonds": 0.312}, "largest_force_left_ev_angstrom": 0.041, "quench_ps": 13.8, "structure_from_learned_potential": {"lattice_angstrom": [[11.81, 0.0, 0.0], [0.0, 11.81, 0.0], [0.0, 0.0, 33.768]], "sites_fractional": [["In", 0.1032, 0.0219, 0.4504], ["In", 0.2698, 0.287, 0.4406], ["In", 0.9496, 0.5093, 0.44], ["In", 0.2892, 0.7708, 0.4176], ["In", 0.4814, 0.0017, 0.4447], ["In", 0.7991, 0.2597, 0.432], ["In", 0.5057, 0.4758, 0.4423], ["In", 0.7444, 0.7844, 0.433], ["P", 0.1242, 0.4051, 0.3968], ["P", 0.3763, 0.1369, 0.3964], ["P", 0.1317, 0.8873, 0.3928], ["P", 0.3971, 0.6101, 0.3907], ["P", 0.6432, 0.3728, 0.3954], ["P", 0.9135, 0.1155, 0.3948], ["P", 0.6201, 0.9045, 0.3927], ["P", 0.8644, 0.6455, 0.3919], ["In", 0.0144, 0.261, 0.3523], ["In", 0.2603, 0.0145, 0.3489], ["In", 0.0036, 0.7563, 0.349], ["In", 0.2529, 0.5038, 0.3492], ["In", 0.5073, 0.2521, 0.3515], ["In", 0.766, 0.0179, 0.3509], ["In", 0.5103, 0.7565, 0.3497], ["In", 0.7497, 0.5015, 0.3486], ["P", 0.125, 0.125, 0.306], ["P", 0.375, 0.375, 0.306], ["P", 0.125, 0.625, 0.306], ["P", 0.375, 0.875, 0.306], ["P", 0.625, 0.125, 0.306], ["P", 0.875, 0.375, 0.306], ["P", 0.625, 0.625, 0.306], ["P", 0.875, 0.875, 0.306], ["In", 0.0, 0.0, 0.2623], ["In", 0.25, 0.25, 0.2623], ["In", 0.0, 0.5, 0.2623], ["In", 0.25, 0.75, 0.2623], ["In", 0.5, 0.0, 0.2623], ["In", 0.75, 0.25, 0.2623], ["In", 0.5, 0.5, 0.2623], ["In", 0.75, 0.75, 0.2623], ["P", 0.125, 0.375, 0.2186], ["P", 0.375, 0.125, 0.2186], ["P", 0.125, 0.875, 0.2186], ["P", 0.375, 0.625, 0.2186], ["P", 0.625, 0.375, 0.2186], ["P", 0.875, 0.125, 0.2186], ["P", 0.625, 0.875, 0.2186], ["P", 0.875, 0.625, 0.2186], ["In", 0.0, 0.25, 0.1749], ["In", 0.25, 0.0, 0.1749], ["In", 0.0, 0.75, 0.1749], ["In", 0.25, 0.5, 0.1749], ["In", 0.5, 0.25, 0.1749], ["In", 0.75, 0.0, 0.1749], ["In", 0.5, 0.75, 0.1749], ["In", 0.75, 0.5, 0.1749], ["P", 0.125, 0.125, 0.1312], ["P", 0.375, 0.375, 0.1312], ["P", 0.125, 0.625, 0.1312], ["P", 0.375, 0.875, 0.1312], ["P", 0.625, 0.125, 0.1312], ["P", 0.875, 0.375, 0.1312], ["P", 0.625, 0.625, 0.1312], ["P", 0.875, 0.875, 0.1312], ["In", 0.0109, 0.9875, 0.0857], ["In", 0.2509, 0.2509, 0.0875], ["In", 0.991, 0.5103, 0.0872], ["In", 0.2487, 0.7542, 0.0856], ["In", 0.493, 0.0048, 0.0877], ["In", 0.7455, 0.256, 0.0896], ["In", 0.4976, 0.5018, 0.0875], ["In", 0.7557, 0.7471, 0.0856], ["P", 0.1294, 0.3884, 0.0452], ["P", 0.3751, 0.1337, 0.0424], ["P", 0.132, 0.8688, 0.0377], ["P", 0.383, 0.6317, 0.0405], ["P", 0.6276, 0.3846, 0.0472], ["P", 0.8725, 0.1206, 0.0514], ["P", 0.6273, 0.8838, 0.0469], ["P", 0.8797, 0.6302, 0.0388], ["In", 0.9814, 0.2659, 0.0141], ["In", 0.262, 0.0136, 0.993], ["In", 0.0112, 0.7361, 0.9843], ["In", 0.2225, 0.5398, 0.0013], ["In", 0.5488, 0.2239, 0.0034], ["In", 0.7158, 0.0453, 0.0057], ["In", 0.5199, 0.7592, 0.9999], ["In", 0.742, 0.5064, 0.9939], ["N", 0.3695, 0.0982, 0.7661], ["N", 0.7395, 0.8709, 0.7919], ["Si", 0.8864, 0.4378, 0.5159], ["N", 0.1347, 0.0095, 0.952], ["Si", 0.605, 0.585, 0.7765], ["O", 0.939, 0.7331, 0.8667], ["Si", 0.958, 0.0863, 0.7203], ["N", 0.3585, 0.7595, 0.8378], ["Si", 0.2627, 0.2187, 0.6587], ["Si", 0.5782, 0.9373, 0.6901], ["Si", 0.443, 0.3432, 0.5205], ["N", 0.7255, 0.2205, 0.9302], ["Si", 0.5661, 0.5024, 0.8759], ["N", 0.3949, 0.3675, 0.4733], ["Si", 0.3308, 0.6188, 0.8448], ["O", 0.2476, 0.6053, 0.8831], ["N", 0.5855, 0.5657, 0.4859], ["N", 0.1397, 0.1477, 0.643], ["Si", 0.1452, 0.4181, 0.6986], ["N", 0.9289, 0.862, 0.6619], ["Si", 0.3494, 0.5302, 0.5893], ["Si", 0.1531, 0.5762, 0.9177], ["O", 0.5472, 0.8191, 0.7121], ["Si", 0.0104, 0.6891, 0.7599], ["O", 0.3661, 0.869, 0.7546], ["Si", 0.815, 0.1264, 0.7698], ["N", 0.5385, 0.8439, 0.5898], ["Si", 0.9464, 0.3448, 0.7572], ["O", 0.8913, 0.078, 0.6787], ["Si", 0.0048, 0.0279, 0.5348], ["Si", 0.5004, 0.7969, 0.8238], ["O", 0.2043, 0.7711, 0.4976], ["O", 0.624, 0.4089, 0.9597], ["N", 0.9842, 0.6667, 0.7095], ["Si", 0.8504, 0.2876, 0.9449], ["O", 0.4025, 0.0475, 0.5884], ["O", 0.7542, 0.7709, 0.9101], ["N", 0.1282, 0.1926, 0.4594], ["O", 0.4613, 0.4674, 0.69], ["Si", 0.1733, 0.0446, 0.6766], ["Si", 0.1789, 0.8253, 0.6235], ["O", 0.7852, 0.0718, 0.8755], ["O", 0.1774, 0.22, 0.9297], ["Si", 0.708, 0.6229, 0.5048], ["Si", 0.8904, 0.7426, 0.9131], ["O", 0.3146, 0.8086, 0.6196], ["Si", 0.2592, 0.6023, 0.7553], ["N", 0.3114, 0.097, 0.684], ["N", 0.6354, 0.6392, 0.5494], ["Si", 0.8784, 0.9018, 0.79], ["N", 0.8265, 0.5056, 0.6839], ["O", 0.5251, 0.0818, 0.4958], ["Si", 0.5023, 0.5899, 0.5299], ["O", 0.799, 0.2282, 0.61], ["N", 0.88, 0.9682, 0.5161], ["Si", 0.527, 0.3886, 0.7229], ["Si", 0.3481, 0.7847, 0.4992], ["N", 0.453, 0.5337, 0.8482], ["Si", 0.2806, 0.8721, 0.8583], ["Si", 0.8674, 0.3355, 0.5918], ["Si", 0.4516, 0.1206, 0.917], ["O", 0.6095, 0.6061, 0.9009], ["Si", 0.3375, 0.169, 0.5807], ["O", 0.8278, 0.3456, 0.5449], ["O", 0.0366, 0.551, 0.8937], ["N", 0.7344, 0.1538, 0.4744], ["O", 0.8397, 0.3541, 0.9881], ["Si", 0.8174, 0.0998, 0.5101], ["Si", 0.7345, 0.1121, 0.5957], ["O", 0.1466, 0.6718, 0.7665], ["N", 0.3871, 0.8575, 0.4587], ["O", 0.8185, 0.4552, 0.6085], ["Si", 0.7083, 0.0774, 0.9154], ["O", 0.1811, 0.4457, 0.9362], ["N", 0.0567, 0.3398, 0.8749], ["Si", 0.837, 0.9626, 0.6583], ["N", 0.3828, 0.3116, 0.8127], ["O", 0.7015, 0.5672, 0.8121], ["N", 0.0202, 0.4224, 0.7246], ["N", 0.4496, 0.2623, 0.7295], ["Si", 0.4152, 0.4578, 0.8062], ["Si", 0.5148, 0.9854, 0.6083], ["O", 0.9914, 0.4913, 0.5428], ["N", 0.2242, 0.3096, 0.6909], ["O", 0.6731, 0.6352, 0.6274], ["O", 0.2023, 0.1625, 0.5704], ["O", 0.8037, 0.005, 0.6129], ["Si", 0.5098, 0.8952, 0.9023], ["N", 0.4426, 0.6532, 0.5815], ["N", 0.0757, 0.4914, 0.6597], ["O", 0.5654, 0.8174, 0.8656], ["N", 0.0189, 0.31, 0.5909], ["O", 0.9474, 0.1703, 0.8321], ["N", 0.6029, 0.3723, 0.8785], ["N", 0.9757, 0.8415, 0.9345], ["O", 0.0918, 0.0578, 0.7153], ["N", 0.9038, 0.2121, 0.7428], ["Si", 0.818, 0.8373, 0.5319], ["Si", 0.968, 0.526, 0.6937], ["O", 0.1331, 0.8565, 0.5782], ["Si", 0.4007, 0.7947, 0.583], ["Si", 0.0469, 0.2641, 0.4909], ["Si", 0.0576, 0.2566, 0.8335], ["O", 0.6566, 0.656, 0.9749], ["Si", 0.8328, 0.5201, 0.8024], ["N", 0.8241, 0.4211, 0.7653], ["Si", 0.1635, 0.5698, 0.631], ["Si", 0.07, 0.13, 0.9345], ["O", 0.8934, 0.6403, 0.9454], ["N", 0.9286, 0.9427, 0.8361], ["O", 0.1674, 0.922, 0.6569], ["O", 0.6046, 0.0897, 0.6098], ["Si", 0.6182, 0.3204, 0.9236], ["Si", 0.9165, 0.0612, 0.8615], ["N", 0.9655, 0.2063, 0.9553], ["Si", 0.3098, 0.2465, 0.8516], ["O", 0.8971, 0.6509, 0.6337], ["N", 0.3106, 0.5568, 0.6405], ["Si", 0.9566, 0.4444, 0.8819], ["O", 0.6805, 0.5822, 0.7367], ["N", 0.9919, 0.8076, 0.7884], ["N", 0.5663, 0.0344, 0.9048], ["O", 0.9598, 0.1568, 0.512], ["N", 0.1588, 0.6518, 0.96], ["Si", 0.4175, 0.1178, 0.7167], ["N", 0.5287, 0.7091, 0.784], ["O", 0.535, 0.0463, 0.716], ["N", 0.8227, 0.5423, 0.4916], ["N", 0.8927, 0.0103, 0.7567], ["O", 0.8711, 0.3945, 0.9149], ["N", 0.7186, 0.1193, 0.5457], ["N", 0.1958, 0.5047, 0.5828], ["O", 0.3467, 0.2456, 0.6211], ["O", 0.1874, 0.2022, 0.8341], ["O", 0.3848, 0.2381, 0.5436], ["Si", 0.6237, 0.1684, 0.5087], ["Si", 0.5941, 0.6972, 0.5928], ["Si", 0.7435, 0.4599, 0.7227], ["O", 0.0351, 0.3321, 0.7946], ["O", 0.4917, 0.9501, 0.6534], ["N", 0.6868, 0.1121, 0.7874], ["O", 0.4017, 0.6614, 0.5048], ["Si", 0.0872, 0.1764, 0.598], ["N", 0.656, 0.3592, 0.7095], ["Si", 0.9767, 0.7342, 0.6624], ["Si", 0.651, 0.9762, 0.7952], ["Si", 0.4544, 0.7654, 0.7421], ["N", 0.1113, 0.7068, 0.6381], ["N", 0.5145, 0.4658, 0.7699], ["Si", 0.4073, 0.2302, 0.7745], ["O", 0.3865, 0.0642, 0.9531], ["N", 0.7552, 0.7658, 0.4933], ["N", 0.5134, 0.9373, 0.8052], ["N", 0.02, 0.0571, 0.895], ["N", 0.1386, 0.8588, 0.8713], ["O", 0.2874, 0.9648, 0.822], ["O", 0.3825, 0.1536, 0.8756], ["Si", 0.0128, 0.8264, 0.841], ["O", 0.0078, 0.0737, 0.5798], ["N", 0.3684, 0.6632, 0.7244], ["Si", 0.0936, 0.4142, 0.5616], ["N", 0.3375, 0.8566, 0.543], ["N", 0.241, 0.508, 0.7187], ["Si", 0.0725, 0.9289, 0.9149], ["Si", 0.7938, 0.5623, 0.6381], ["O", 0.5765, 0.2963, 0.5166], ["O", 0.2859, 0.3519, 0.8805], ["O", 0.8796, 0.4706, 0.8439], ["O", 0.7096, 0.9433, 0.6792], ["Si", 0.6449, 0.7115, 0.93], ["Si", 0.3815, 0.9697, 0.7875], ["Si", 0.3535, 0.5512, 0.6899], ["N", 0.9399, 0.3564, 0.4752], ["N", 0.1179, 0.9742, 0.5122], ["Si", 0.171, 0.3383, 0.9064], ["O", 0.3718, 0.9121, 0.8928], ["O", 0.1274, 0.3356, 0.522], ["N", 0.5369, 0.805, 0.94], ["N", 0.3001, 0.5474, 0.8005], ["N", 0.4332, 0.4656, 0.5503], ["Si", 0.1911, 0.8676, 0.5345], ["O", 0.5028, 0.2409, 0.9364], ["O", 0.7574, 0.9987, 0.9501], ["O", 0.9299, 0.6033, 0.7854]]}, "structure_after_r2scan": {"lattice_angstrom": [[11.81, 0.0, 0.0], [0.0, 11.81, 0.0], [0.0, 0.0, 33.768]], "sites_fractional": [["In", 0.0818, 0.0058, 0.4487], ["In", 0.2502, 0.269, 0.4408], ["In", 0.9402, 0.4931, 0.4412], ["In", 0.2775, 0.7543, 0.4174], ["In", 0.4648, 0.983, 0.4453], ["In", 0.7819, 0.2455, 0.4326], ["In", 0.4865, 0.4545, 0.4425], ["In", 0.7305, 0.7628, 0.4328], ["P", 0.1145, 0.3966, 0.3976], ["P", 0.3686, 0.1272, 0.3972], ["P", 0.126, 0.8762, 0.3914], ["P", 0.3907, 0.5981, 0.3905], ["P", 0.6341, 0.3646, 0.3955], ["P", 0.903, 0.1055, 0.3955], ["P", 0.612, 0.8944, 0.3941], ["P", 0.8608, 0.6341, 0.3931], ["In", 0.0057, 0.2525, 0.353], ["In", 0.255, 0.0077, 0.349], ["In", 0.9966, 0.7486, 0.3488], ["In", 0.2442, 0.4958, 0.3492], ["In", 0.4998, 0.2445, 0.3516], ["In", 0.7572, 0.0087, 0.3513], ["In", 0.5034, 0.7495, 0.3502], ["In", 0.7434, 0.4949, 0.3491], ["P", 0.125, 0.125, 0.306], ["P", 0.375, 0.375, 0.306], ["P", 0.125, 0.625, 0.306], ["P", 0.375, 0.875, 0.306], ["P", 0.625, 0.125, 0.306], ["P", 0.875, 0.375, 0.306], ["P", 0.625, 0.625, 0.306], ["P", 0.875, 0.875, 0.306], ["In", 0.0, 0.0, 0.2623], ["In", 0.25, 0.25, 0.2623], ["In", 0.0, 0.5, 0.2623], ["In", 0.25, 0.75, 0.2623], ["In", 0.5, 0.0, 0.2623], ["In", 0.75, 0.25, 0.2623], ["In", 0.5, 0.5, 0.2623], ["In", 0.75, 0.75, 0.2623], ["P", 0.125, 0.375, 0.2186], ["P", 0.375, 0.125, 0.2186], ["P", 0.125, 0.875, 0.2186], ["P", 0.375, 0.625, 0.2186], ["P", 0.625, 0.375, 0.2186], ["P", 0.875, 0.125, 0.2186], ["P", 0.625, 0.875, 0.2186], ["P", 0.875, 0.625, 0.2186], ["In", 0.0, 0.25, 0.1749], ["In", 0.25, 0.0, 0.1749], ["In", 0.0, 0.75, 0.1749], ["In", 0.25, 0.5, 0.1749], ["In", 0.5, 0.25, 0.1749], ["In", 0.75, 0.0, 0.1749], ["In", 0.5, 0.75, 0.1749], ["In", 0.75, 0.5, 0.1749], ["P", 0.125, 0.125, 0.1312], ["P", 0.375, 0.375, 0.1312], ["P", 0.125, 0.625, 0.1312], ["P", 0.375, 0.875, 0.1312], ["P", 0.625, 0.125, 0.1312], ["P", 0.875, 0.375, 0.1312], ["P", 0.625, 0.625, 0.1312], ["P", 0.875, 0.875, 0.1312], ["In", 0.0128, 0.9858, 0.0875], ["In", 0.2531, 0.2486, 0.0866], ["In", 0.9935, 0.5067, 0.0871], ["In", 0.2501, 0.7506, 0.0867], ["In", 0.4941, 0.0072, 0.0859], ["In", 0.7413, 0.2571, 0.0896], ["In", 0.4986, 0.5007, 0.088], ["In", 0.7542, 0.746, 0.0863], ["P", 0.1214, 0.3773, 0.0431], ["P", 0.3727, 0.1336, 0.0368], ["P", 0.1302, 0.8647, 0.0388], ["P", 0.3756, 0.6244, 0.0409], ["P", 0.6383, 0.3962, 0.0462], ["P", 0.8723, 0.1183, 0.0523], ["P", 0.6235, 0.8755, 0.0445], ["P", 0.8774, 0.6265, 0.0392], ["In", 0.968, 0.2647, 0.0098], ["In", 0.239, 0.0008, 0.9906], ["In", 0.0106, 0.729, 0.9886], ["In", 0.2166, 0.5299, 0.0015], ["In", 0.5108, 0.2793, 0.0025], ["In", 0.76, 0.0009, 0.0054], ["In", 0.5093, 0.747, 0.9987], ["In", 0.7556, 0.5136, 0.9861], ["N", 0.3293, 0.0691, 0.7653], ["N", 0.7012, 0.8445, 0.7946], ["Si", 0.8582, 0.4169, 0.5151], ["N", 0.101, 0.9835, 0.953], ["Si", 0.5595, 0.5545, 0.777], ["O", 0.9068, 0.7092, 0.8685], ["Si", 0.92, 0.0552, 0.7201], ["N", 0.3245, 0.7304, 0.8378], ["Si", 0.2285, 0.1897, 0.6585], ["Si", 0.5393, 0.9087, 0.689], ["Si", 0.417, 0.3224, 0.5215], ["N", 0.6879, 0.198, 0.9327], ["Si", 0.564, 0.4844, 0.8648], ["N", 0.3736, 0.3491, 0.4741], ["Si", 0.304, 0.5887, 0.8452], ["O", 0.2221, 0.574, 0.8838], ["N", 0.5607, 0.538, 0.4882], ["N", 0.1026, 0.1253, 0.6429], ["Si", 0.1047, 0.3901, 0.6987], ["N", 0.8895, 0.8326, 0.6622], ["Si", 0.3183, 0.5068, 0.5898], ["Si", 0.1266, 0.5492, 0.9181], ["O", 0.5044, 0.7893, 0.7097], ["Si", 0.9682, 0.6594, 0.76], ["O", 0.3269, 0.8403, 0.7541], ["Si", 0.7709, 0.096, 0.7669], ["N", 0.5057, 0.8205, 0.5907], ["Si", 0.9083, 0.314, 0.7572], ["O", 0.8531, 0.0492, 0.6784], ["Si", 0.9783, 0.0051, 0.5328], ["Si", 0.4641, 0.7704, 0.8229], ["O", 0.1827, 0.7505, 0.495], ["O", 0.5718, 0.382, 0.9576], ["N", 0.946, 0.6387, 0.7091], ["Si", 0.816, 0.2641, 0.9445], ["O", 0.3712, 0.0263, 0.5876], ["O", 0.7276, 0.7533, 0.9119], ["N", 0.1094, 0.1747, 0.4599], ["O", 0.4263, 0.4408, 0.6896], ["Si", 0.1338, 0.0169, 0.6753], ["Si", 0.1416, 0.7984, 0.6212], ["O", 0.7511, 0.0514, 0.8759], ["O", 0.1386, 0.1945, 0.9302], ["Si", 0.6806, 0.6017, 0.5059], ["Si", 0.8599, 0.7135, 0.9151], ["O", 0.278, 0.7846, 0.6198], ["Si", 0.2204, 0.5676, 0.7567], ["N", 0.2726, 0.0671, 0.6834], ["N", 0.6055, 0.62, 0.5503], ["Si", 0.8404, 0.8739, 0.7907], ["N", 0.786, 0.4782, 0.6845], ["O", 0.5003, 0.0632, 0.4969], ["Si", 0.4755, 0.566, 0.5304], ["O", 0.7686, 0.2027, 0.6092], ["N", 0.853, 0.9461, 0.5143], ["Si", 0.4865, 0.3591, 0.7225], ["Si", 0.3269, 0.7657, 0.4993], ["N", 0.4298, 0.5063, 0.8459], ["Si", 0.2463, 0.8429, 0.8584], ["Si", 0.8347, 0.3112, 0.5907], ["Si", 0.4196, 0.0956, 0.913], ["O", 0.594, 0.5839, 0.8954], ["Si", 0.3061, 0.1473, 0.5804], ["O", 0.7987, 0.3233, 0.5437], ["O", 0.0075, 0.5281, 0.8948], ["N", 0.709, 0.1392, 0.4738], ["O", 0.814, 0.3414, 0.9862], ["Si", 0.7919, 0.0791, 0.5083], ["Si", 0.7051, 0.0865, 0.5946], ["O", 0.1018, 0.6287, 0.7673], ["N", 0.3709, 0.8397, 0.4599], ["O", 0.7819, 0.4282, 0.6086], ["Si", 0.6725, 0.056, 0.9154], ["O", 0.1496, 0.4184, 0.9364], ["N", 0.0273, 0.3185, 0.8738], ["Si", 0.7984, 0.935, 0.6577], ["N", 0.3476, 0.2816, 0.8121], ["O", 0.6505, 0.5262, 0.8168], ["N", 0.979, 0.3931, 0.724], ["N", 0.4085, 0.2333, 0.728], ["Si", 0.3798, 0.4269, 0.8064], ["Si", 0.4832, 0.9629, 0.6071], ["O", 0.9614, 0.4694, 0.543], ["N", 0.1805, 0.2767, 0.6918], ["O", 0.6371, 0.6099, 0.6285], ["O", 0.1707, 0.1387, 0.5708], ["O", 0.7711, 0.9776, 0.6122], ["Si", 0.4775, 0.8693, 0.9008], ["N", 0.4102, 0.6304, 0.584], ["N", 0.0408, 0.4654, 0.6601], ["O", 0.5319, 0.7906, 0.8642], ["N", 0.9862, 0.2866, 0.5903], ["O", 0.9155, 0.1462, 0.8343], ["N", 0.5959, 0.3546, 0.8747], ["N", 0.9482, 0.809, 0.9377], ["O", 0.0537, 0.0271, 0.7146], ["N", 0.8658, 0.1816, 0.7427], ["Si", 0.7881, 0.8187, 0.531], ["Si", 0.9287, 0.4982, 0.693], ["O", 0.099, 0.8242, 0.5752], ["Si", 0.3675, 0.7717, 0.584], ["Si", 0.0236, 0.2438, 0.4901], ["Si", 0.0238, 0.2318, 0.8332], ["O", 0.6286, 0.6308, 0.9717], ["Si", 0.7917, 0.4889, 0.8032], ["N", 0.7845, 0.3878, 0.7669], ["Si", 0.129, 0.5437, 0.6307], ["Si", 0.0335, 0.1021, 0.9349], ["O", 0.8557, 0.6019, 0.9435], ["N", 0.8953, 0.9181, 0.8357], ["O", 0.1223, 0.8987, 0.653], ["O", 0.5746, 0.0656, 0.6082], ["Si", 0.5817, 0.2981, 0.9187], ["Si", 0.8814, 0.0361, 0.8619], ["N", 0.9283, 0.1789, 0.9563], ["Si", 0.2747, 0.2157, 0.8506], ["O", 0.8628, 0.6194, 0.6344], ["N", 0.2754, 0.5302, 0.6411], ["Si", 0.9276, 0.422, 0.8819], ["O", 0.6481, 0.5516, 0.7408], ["N", 0.9544, 0.778, 0.7891], ["N", 0.5344, 0.0082, 0.903], ["O", 0.935, 0.1338, 0.5099], ["N", 0.1378, 0.6292, 0.9597], ["Si", 0.3793, 0.0864, 0.7161], ["N", 0.4914, 0.6824, 0.7828], ["O", 0.4967, 0.015, 0.7166], ["N", 0.7956, 0.5229, 0.4917], ["N", 0.8512, 0.979, 0.7557], ["O", 0.8406, 0.3678, 0.9136], ["N", 0.6949, 0.0951, 0.5446], ["N", 0.1642, 0.4798, 0.5831], ["O", 0.3121, 0.2217, 0.6219], ["O", 0.1513, 0.1745, 0.8334], ["O", 0.3532, 0.2189, 0.5441], ["Si", 0.5992, 0.1497, 0.509], ["Si", 0.559, 0.6737, 0.5934], ["Si", 0.7072, 0.431, 0.7241], ["O", 0.9993, 0.3044, 0.7937], ["O", 0.4557, 0.9314, 0.6523], ["N", 0.6454, 0.0859, 0.7867], ["O", 0.3787, 0.6418, 0.506], ["Si", 0.0534, 0.1535, 0.5969], ["N", 0.6183, 0.3303, 0.7106], ["Si", 0.9415, 0.706, 0.6618], ["Si", 0.612, 0.9498, 0.7956], ["Si", 0.4141, 0.7373, 0.7413], ["N", 0.0757, 0.6806, 0.6377], ["N", 0.4745, 0.4352, 0.7686], ["Si", 0.3649, 0.2016, 0.7731], ["O", 0.3569, 0.0429, 0.9502], ["N", 0.725, 0.7441, 0.4938], ["N", 0.4744, 0.9104, 0.8045], ["N", 0.9802, 0.0258, 0.8969], ["N", 0.1041, 0.8312, 0.8722], ["O", 0.2481, 0.9334, 0.8215], ["O", 0.3453, 0.1169, 0.8718], ["Si", 0.9779, 0.8005, 0.8414], ["O", 0.9769, 0.0493, 0.5782], ["N", 0.3268, 0.6327, 0.7255], ["Si", 0.0623, 0.391, 0.5615], ["N", 0.3071, 0.833, 0.5437], ["N", 0.2068, 0.4719, 0.7193], ["Si", 0.0401, 0.9009, 0.9157], ["Si", 0.7558, 0.535, 0.6382], ["O", 0.5502, 0.2751, 0.5195], ["O", 0.2562, 0.3186, 0.881], ["O", 0.8486, 0.4512, 0.8442], ["O", 0.6715, 0.914, 0.6785], ["Si", 0.6153, 0.6866, 0.9264], ["Si", 0.3418, 0.9408, 0.787], ["Si", 0.3167, 0.5234, 0.6901], ["N", 0.9169, 0.3369, 0.4747], ["N", 0.0919, 0.9517, 0.5107], ["Si", 0.1398, 0.3122, 0.9061], ["O", 0.3388, 0.8847, 0.8922], ["O", 0.1, 0.3141, 0.5226], ["N", 0.5066, 0.778, 0.938], ["N", 0.2642, 0.5157, 0.8019], ["N", 0.4043, 0.444, 0.5516], ["Si", 0.1629, 0.8428, 0.5325], ["O", 0.4661, 0.2197, 0.9269], ["O", 0.7216, 0.9748, 0.9497], ["O", 0.8738, 0.5812, 0.7834]]}, "definitions": "The barrier for holes is the channel's valence edge less the insulator's, and that for electrons is the insulator's conduction edge less the channel's. By our own rule, the glass's valence edge passes over one filled level for every 20 anions, which in oxides usually puts it 0.2 to 0.7 eV under the highest, and with nitrogen can put it further. Its conduction edge passes over up to as many empty levels that are spread over fewer than ten atoms.", "notes_on_the_results": {"why_null": "Most of this design's stacks have no gap, so charge can cross their interfaces and pin the line-up. The mean barriers are left null, as are those of each stack with no gap."}, "run_times": ["r²SCAN and HSE06 on the channel's crystal in our DFT code (8 atoms): 28 s on 16 vCPUs (AMD EPYC).", "melt, quench and vibrations of the glass with PET-MAD, 6 runs (125 atoms): 1,807 to 3,124 s each on 4 vCPUs (AMD EPYC).", "r²SCAN relaxation of the glass in our DFT code, 5 runs (125 atoms): 89 to 434 s each on 16 vCPUs (AMD EPYC).", "levels of the glass in our DFT code, once with HSE06 and twice with dielectric-dependent PBE0, 5 runs (125 atoms): 281 to 481 s each on 16 vCPUs (AMD EPYC, Intel Xeon).", "r²SCAN relaxation of the glass in our DFT code, with no result: 279 s on 16 vCPUs (AMD EPYC).", "melt and quench of the insulator on the channel with PET-MAD, 10 runs (272 atoms): 718 to 1,257 s each on 16 vCPUs (Intel Xeon).", "r²SCAN relaxation of the stack in our DFT code, 10 runs (272 atoms): 244 to 571 s each on 16 vCPUs (AMD EPYC, Intel Xeon)."]}